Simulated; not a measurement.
{"property": "adsorption energy beyond DFT", "adsorbate": "H", "adsorbate_name": "hydrogen atom", "adsorbate_formula": "H", "surface": "Ru(0001), with a full layer of H in fcc hollows", "series": ["Adsorption of single atoms on Ru(0001), with a full layer of H in fcc hollows, changing the element", "Adsorption of H on Ru(0001), changing how the surface is ended"], "definition": "The energy of the slab with one adsorbate, less those of the relaxed clean slab and the free adsorbate, so that a negative one means binding. It has no zero-point, thermal or spin–orbit term.", "slab": "The slab was cut from the bulk crystal, with 4 atomic layers. The lowest 2 are held at the bulk's places. Its cell has 64 Ru and 16 H, and one adsorbate on one side, which is 0.99 per nm².", "structures": "A value beyond DFT is from single points on r²SCAN+rVV10's lattice and structures, and not at its own minimum. The structure with the adsorbate is the lowest found in which it stays whole, from poses that learned potentials proposed. It is bonded to 1 Ru of the surface.", "methods": {"RPA": "Exact exchange and the RPA's correlation on PBEsol's orbitals, with PAW, cutoffs of 570 eV for the orbitals and 200 eV for the response, and the DFT code's own corrections for that cutoff and for the mesh. It takes the whole slab, without spin, in a cell 22 Å high, with a shifted 2×2 mesh, and the free adsorbate in a box, spin-polarised, with 1 unpaired electron. The slab has Fermi–Dirac smearing of 0.1 eV.", "the functionals": "Plane-wave PAW DFT, with a dipole correction and Gaussian smearing of 0.2 eV, extrapolated to none. r²SCAN+rVV10 relaxed the slabs at a cutoff of 570 eV with a shifted 2×2 mesh, and their energies are single points with a shifted 3×3 mesh. rev-vdW-DF2, vdW-DF2 and RPBE each relaxed the lowest structure and its references again, with no search of its own (so a looser form may be lower in it) and with the slab scaled to its own lattice, at 510 eV (570 for vdW-DF2). The free adsorbate is in a box, at Γ with 0.01 eV of smearing. The DFT code's cutoffs are the middle of a smooth edge, and its single points have its search for lower electronic states. The slab's runs have no spin, and that with the adsorbate was tested for a magnetic state."}, "known_errors": {"beyond DFT": "This sort of face and adsorbate is unchecked against measurements. Against 14 measured energies of H, O, I, CH₃, CO and NO on late transition metals, RPA erred by 0.12 eV (6%) on average, which met our marks; r²SCAN+rVV10 erred by 0.54 eV (27%) in the same cases. In tests of convergence alone, a finer mesh or a higher response cutoff moved the RPA by 0.01 eV (1%) on average.", "the functionals": "This sort of face wasn't checked against measurements. On others r²SCAN+rVV10 mostly bound small adsorbates too strongly, with mean errors of 23% for atoms, radicals and CO on bare metals, 31% for other molecules there and 41% on bare conducting compounds. Against the RPA on its own structures, on Cu, Ru, Mo and TiN, r²SCAN+rVV10 bound molecules more strongly by 0.42 eV on average (44%, in 38 cases), and atoms and radicals by 0.45 eV (12%, in 17). rev-vdW-DF2 did so by 21% and 13%. In 70 random cases, two searches that were at least as thorough as this one differed by over 0.05 eV in five (by up to 1.2 eV, or about 50%), and in a sixth only one of them found a minimum with the molecule whole. So a lower structure is missed in a few per cent or more. In 25 cases, 1.3 to 2 times the area moved the energy by 0.02 eV on average (1%), and 0.19 at most. On ten metallic faces two more held layers moved CO's and O's energies by 0.06 eV on average (2%), and by 0.13 at most."}, "adsorption_energy_eV": {"RPA": -1.98, "r²SCAN+rVV10": -2.1, "rev-vdW-DF2": -2.15, "vdW-DF2": -1.97, "RPBE": -1.92}, "agreement": "All the methods agree on the sign.", "structure": {"about": "In Å, from the slab's nearest atom, with z along the outward normal.", "cell_ang": [[10.788, 0.0, 0.0], [-5.394, 9.343, 0.0], [0.0, 0.0, 24.0]], "adsorbate": ["H 0.00 0.00 1.59"], "nearest_atoms_of_the_slab": ["Ru 0.00 0.00 0.00", "H 1.35 -0.78 0.88", "H -1.36 -0.78 0.88", "H -0.01 1.57 0.88", "H 2.70 1.56 0.90", "H 0.00 -3.11 0.90", "H -2.70 1.56 0.90", "Ru 1.36 -2.35 -0.14", "Ru 2.72 0.00 -0.14", "Ru -1.36 -2.36 -0.14", "Ru -1.36 2.36 -0.14", "Ru -2.72 0.00 -0.14", "Ru 1.36 2.36 -0.14"]}, "run_times": ["the RPA on PBEsol's orbitals, in the DFT code, 2 runs (80 to 81 atoms): 152 to 154 s each on one H200.", "the RPA on PBEsol's orbitals, for the free adsorbate, in the DFT code (1 atoms): 11 s on one H100."]}